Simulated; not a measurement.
{"material": "amorphous Ge₃₇Se₄₉Te₁₄", "family": "infrared chalcogenide glasses", "design": {"base": "Se", "second": "Ge", "second_percent": 37, "third": "Te", "third_percent": 14, "fourth": null, "fourth_percent": 0}, "nominal_atomic_percent": {"Ge": 37.0, "Se": 49.0, "Te": 14.0}, "method": "One cell of this glass, which learned potentials quenched from the melt and DFT then relaxed. One cell's values scatter about the glass's. The melts were cooled under a load, which was chosen to bring six trial glasses near their measured densities. So fast a quench leaves more disorder than a real glass has, and the composition may really crystallise or unmix. VASP then calculated the cells in r²SCAN+rVV10 at one k-point, without spin. A cell counts as relaxed if no force is over 0.15 eV/Å. A learned potential proposes how the ions follow a strain or a field, and directions in which it slides are pinned. That can leave one cell's modulus a fifth too high. The moduli are Voigt's averages, an upper bound. Neighbours are counted within 0.4 Å of the sum of their covalent radii but not across four-membered rings, and their means are over the atoms. The mean bond length averages each kind of bond's median. The formation energy is from the elements' crystals and molecules, whose runs had their own cutoff and k-meshes, with no correction. The electrons' responses are plain r²SCAN's. The spectrum is of independent electrons on a finer mesh, with the empty bands raised by HSE06's shift. Tauc's line is fitted where α is 100,000 to 400,000 per cm. The index is at 1550 nm, from that spectrum alone. The index leaves out the defects' absorption, below the Tauc gap or under 0.25 eV in r²SCAN. A nearly gapless cell's index can be a fifth from the others'.", "check_against_measurements": {"summary": "Against measurements on chalcogenide films and glasses, this method's mean error, and its root-mean-square error in a change, were: density 3% low and 4% (32 cases, and 1 with no value); Young's modulus 14% low and 20% (32 cases); index 7% high and 11% (18 cases); dielectric constant κ 4% high and 24% (8 cases, and 2 with no value); Tauc gap 22% low and 29% (27 cases). Over amorphous materials of all sorts, they were 1% high and 2% for 50 bond lengths, and 1% high and 13% for 53 coordination numbers. Between like materials the Tauc gap did no better than predicting no change. There were too few cases to judge dielectric constant κ. No formation energy or thermal conductivity was compared.", "properties": {"density": {"bar": "met", "least_change_taken_as_resolved": "10%"}, "Young's modulus": {"bar": "missed, with an error in a change of 20%, against a bar of 13% and 44% for predicting no change", "least_change_taken_as_resolved": "22%"}, "refractive index": {"bar": "missed, with an error in a change of 11%, against a bar of 3.5% and 22% for predicting no change", "least_change_taken_as_resolved": "13%"}, "mean bond length": {"bar": "missed, with an error in a change of 2.7% among films, against a bar of 2% and 22% for predicting no change", "least_change_taken_as_resolved": "4%"}, "mean coordination number": {"bar": "missed, with an error in a change of 13% (15% among films), against a bar of 10% and 69% for predicting no change", "least_change_taken_as_resolved": "17%"}}, "failed": {"Tauc gap, between like materials": "an error in a change of 29%, against a bar of 9% and 24% for predicting no change"}}, "atoms_in_the_cell": {"Ge": 37, "Se": 49, "Te": 14}, "density_g_per_cm3": 4.637, "youngs_modulus_gpa": 19.738, "mean_coordination": 2.7, "mean_bond_length_angstrom": 2.452, "formation_energy_ev_per_atom": -0.145, "static_dielectric_constant": 12.685, "refractive_index": 2.964, "tauc_gap_ev": 1.025, "bulk_modulus_gpa": 16.817, "shear_modulus_gpa": 7.566, "electronic_dielectric_constant": 8.112, "hse06_gap_between_levels_at_gamma_ev": 1.212, "failures": [], "structure_from_the_learned_potential": {"cubic_cell_side_angstrom": 14.336, "positions_angstrom": {"Ge": [[12.736, 8.836, 9.105], [8.623, 2.868, 7.051], [2.381, 2.472, 10.923], [6.526, 3.893, 4.417], [11.32, 12.75, 8.183], [5.971, 1.443, 9.53], [5.336, 11.043, 11.134], [1.194, 6.96, 9.752], [7.746, 9.283, 5.226], [9.757, 10.727, 1.207], [0.218, 12.72, 1.177], [9.52, 11.156, 5.072], [13.707, 7.061, 5.851], [10.484, 3.291, 0.276], [5.876, 8.353, 8.316], [6.077, 11.509, 1.134], [3.453, 7.08, 12.906], [8.151, 10.948, 9.148], [4.503, 7.425, 4.797], [12.92, 3.279, 12.02], [12.039, 13.686, 2.767], [2.373, 9.891, 0.897], [3.221, 12.992, 2.924], [5.217, 3.416, 12.34], [8.386, 11.924, 12.536], [9.796, 5.627, 5.562], [6.062, 14.318, 11.597], [11.213, 4.971, 8.909], [3.373, 2.182, 3.826], [13.851, 0.352, 9.785], [2.942, 0.001, 8.416], [0.362, 11.811, 8.089], [1.904, 4.91, 4.89], [9.607, 2.003, 3.645], [4.043, 4.784, 1.513], [11.004, 8.34, 3.709], [4.226, 8.789, 11.291]], "Se": [[2.468, 9.07, 9.827], [1.571, 3.518, 2.959], [2.236, 13.992, 1.009], [7.518, 9.889, 11.679], [12.242, 6.379, 3.901], [7.611, 9.713, 1.47], [9.185, 4.332, 3.458], [13.248, 4.141, 9.813], [10.712, 2.537, 12.36], [2.559, 12.207, 7.356], [0.058, 4.754, 6.313], [8.337, 1.867, 9.093], [4.479, 6.849, 7.097], [2.158, 7.23, 4.239], [11.46, 9.146, 1.53], [2.396, 7.508, 0.711], [9.769, 12.532, 2.934], [5.601, 12.88, 3.021], [7.516, 4.918, 6.806], [5.802, 7.166, 10.328], [10.985, 3.45, 6.965], [11.794, 1.211, 4.279], [14.31, 1.293, 11.971], [0.103, 9.508, 7.574], [2.711, 0.084, 4.741], [5.434, 9.638, 4.603], [5.032, 0.624, 7.442], [0.43, 10.769, 14.158], [5.707, 6.1, 3.196], [8.013, 1.327, 5.284], [8.707, 7.584, 3.798], [13.103, 12.872, 6.657], [7.111, 2.111, 12.673], [10.519, 11.509, 13.458], [5.509, 10.714, 8.599], [11.744, 7.056, 7.671], [12.693, 14.037, 0.509], [7.182, 13.125, 14.206], [4.874, 3.595, 9.946], [3.114, 0.034, 10.755], [11.534, 9.939, 5.396], [0.111, 12.441, 10.333], [4.238, 10.892, 14.109], [8.444, 13.45, 10.781], [9.263, 12.727, 6.873], [13.836, 12.27, 3.422], [3.282, 2.523, 13.293], [2.077, 5.627, 11.654], [11.485, 0.443, 9.454]], "Te": [[13.937, 4.852, 13.828], [9.098, 1.29, 1.229], [12.748, 3.429, 1.524], [9.174, 5.556, 0.251], [11.091, 10.731, 9.839], [5.285, 2.344, 2.097], [8.388, 8.392, 7.619], [10.385, 6.631, 12.396], [2.342, 10.557, 3.436], [13.527, 7.994, 11.329], [0.925, 1.584, 7.939], [5.664, 5.725, 13.593], [3.874, 3.577, 6.008], [9.028, 5.614, 10.188]]}}, "structure_relaxed_by_dft": {"cubic_cell_side_angstrom": 14.403, "positions_angstrom": {"Ge": [[12.826, 8.842, 9.136], [8.73, 2.848, 7.004], [2.369, 2.401, 10.826], [6.589, 3.774, 4.472], [11.256, 12.717, 8.364], [5.979, 1.481, 9.514], [5.265, 11.054, 11.42], [1.26, 6.914, 9.695], [7.714, 9.343, 5.361], [10.036, 11.166, 1.298], [0.432, 12.892, 1.086], [9.115, 11.518, 5.11], [13.695, 7.038, 5.882], [10.544, 3.546, 0.205], [5.918, 8.351, 8.499], [6.228, 11.603, 1.325], [3.359, 7.072, 12.971], [8.171, 10.914, 9.332], [4.52, 7.28, 5.023], [13.08, 3.33, 12.001], [12.285, 14.027, 2.535], [2.456, 9.925, 0.928], [3.298, 12.925, 3.018], [5.198, 3.415, 12.355], [8.263, 12.035, 12.755], [9.763, 5.773, 5.45], [6.001, 0.113, 11.664], [11.291, 4.922, 8.924], [3.404, 2.108, 3.779], [13.883, 0.312, 9.772], [2.916, 14.343, 8.318], [0.277, 11.835, 8.028], [1.829, 4.801, 4.918], [9.794, 2.088, 3.537], [4.006, 4.808, 1.683], [10.879, 8.57, 3.766], [4.215, 8.774, 11.395]], "Se": [[2.558, 9.021, 9.787], [1.542, 3.395, 2.98], [2.62, 13.896, 0.971], [7.421, 9.923, 12.135], [12.142, 6.584, 3.933], [7.977, 10.044, 1.717], [9.12, 4.378, 3.4], [13.394, 4.191, 9.787], [10.86, 2.671, 12.392], [2.488, 12.199, 7.262], [14.205, 4.635, 6.083], [8.337, 1.859, 9.06], [4.522, 6.761, 7.334], [2.222, 7.095, 4.31], [11.548, 9.382, 1.636], [2.075, 7.592, 0.572], [10.148, 12.973, 2.881], [5.656, 12.827, 3.268], [7.477, 4.841, 6.716], [5.941, 7.221, 10.561], [11.07, 3.43, 7.002], [12.077, 1.492, 4.05], [0.047, 1.294, 11.916], [0.04, 9.526, 7.503], [2.735, 0.039, 4.752], [5.364, 9.477, 4.782], [5.06, 0.596, 7.428], [0.654, 10.94, 14.133], [5.752, 5.977, 3.394], [8.382, 1.196, 5.262], [8.642, 7.614, 3.836], [12.969, 12.895, 6.723], [7.162, 2.203, 12.679], [10.509, 11.927, 13.523], [5.543, 10.743, 8.825], [11.796, 7.053, 7.72], [13.108, 14.327, 0.308], [7.004, 13.318, 14.348], [4.903, 3.653, 9.955], [3.128, 14.371, 10.653], [11.112, 10.096, 5.532], [0.129, 12.468, 10.284], [4.728, 10.126, 0.17], [8.254, 13.389, 10.828], [9.06, 12.696, 7.391], [13.99, 12.554, 3.304], [3.274, 2.372, 13.195], [2.186, 5.575, 11.568], [11.501, 0.338, 9.64]], "Te": [[14.077, 4.958, 13.764], [9.244, 1.46, 1.092], [12.832, 3.613, 1.41], [9.216, 5.789, 0.098], [11.204, 10.672, 10.02], [5.256, 2.364, 1.98], [8.383, 8.331, 7.734], [10.45, 6.77, 12.268], [2.257, 10.56, 3.451], [13.702, 7.985, 11.33], [0.857, 1.507, 7.845], [5.51, 5.678, 13.772], [3.807, 3.48, 6.023], [9.101, 5.485, 10.209]]}}, "run_times": ["melt and quench on a learned NEP in LAMMPS, and an anneal on PET-MAD-S 1.6, 6 runs (100 atoms): 724 to 750 s each on 4 vCPUs (Intel Xeon).", "r²SCAN+rVV10 relaxation in VASP, 6 runs (100 atoms): 567 to 2,124 s each on 16 vCPUs (AMD EPYC, Intel Xeon).", "r²SCAN response to a field in VASP, 4 runs (100 atoms): 1,152 to 2,953 s each on 16 vCPUs (AMD EPYC, Intel Xeon).", "r²SCAN+rVV10 force constants in VASP, 4 runs (100 atoms): 551 to 948 s each on 16 vCPUs (AMD EPYC, Intel Xeon).", "r²SCAN+rVV10 elastic constants in VASP, 6 runs (100 atoms): 858 to 1,275 s each on 16 vCPUs (AMD EPYC, Intel Xeon).", "HSE06 levels in VASP, 4 runs (100 atoms): 201 to 337 s each on 16 vCPUs (AMD EPYC, Intel Xeon).", "r²SCAN optical spectrum in VASP, 4 runs (100 atoms): 471 to 661 s each on 16 vCPUs (AMD EPYC, Intel Xeon)."]}